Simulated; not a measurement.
{"step": "CH3CCH* → CH3CC* + H*", "face": "Al₃Ti(110)", "about": "Part of a network of reactions for the thermal atomic layer deposition of Al3Ti on itself. The slab was cut from the crystal at rev-vdW-DF2's lattice (a = 3.833, c = 8.610 Å), and is 8.1 Å thick, with its lowest 57% of atoms held and Al outermost. In rev-vdW-DF2 it had the lowest surface energy of 23 endings of 9 low-index faces that aren't polar, each in its smallest cell, at chemical potentials midway between those of the film's equilibria with its two neighbouring solids. In rev-vdW-DF2's tests of this slab with Cl, CO and an adatom, a finer k-mesh than the energies' moved an energy of adsorption by up to 0.03 eV (1.9%), a wider cell (where the site was the same) by 0.007 eV (0.5%), and more held layers by 0.07 eV (4.5%), where the percentages are of those energies' mean size.", "method": "Plane-wave PAW DFT in our DFT code. rev-vdW-DF2 made the structures and vibrations, from starts that learned potentials proposed, and r²SCAN+rVV10, optB88-vdW and RPBE are single points on those structures. optB88-vdW is close kin to rev-vdW-DF2, so their agreement shows little, and RPBE has no dispersion, so it binds large fragments too weakly. A star marks what is adsorbed. Each fragment is alone in its cell on a clean face, where a film that grows is crowded and rough. Energies are electronic, with no zero-point energy unless they say so. The slab is Al66Ti18, with its lowest 48 atoms held, in a cell of 1.40 nm² by 25 Å, with a dipole correction. Its k-mesh is 2×2 shifted for structures and 3×3 shifted for energies, which are extrapolated from a Gaussian smearing of 0.2 eV. Each energy had a search for lower electronic states. rev-vdW-DF2's also tested for a magnet, and the other methods have spin only where it found one. Wavenumbers are with the slab held still, so by the reduced mass the stretch of a bond to one of its atoms is too low, by up to about half where that atom is much the lighter. Reactants and products are each at their lowest found, and apart, from runs that aren't among those timed here. Free molecules and solids were relaxed in rev-vdW-DF2 too, in cells and meshes of their own, and each method has one cutoff for them and the slab. Atoms count as bonded within 1.22 times the sum of their covalent radii plus 0.1 Å, and hollows of different stacking aren't told apart.", "search": "The learned potential PET-MAD began 18 scans and 40 guesses with the bonds half made, and refined the lowest, which it also tried at 24 other places. Another learned potential climbed from 32 copies of the lowest tops. DFT tried 2 of the lowest paths, and a lower one may exist. Moves between sites and conformers are taken to be faster than the step. One calculator jumped between all these structures, which is the likely cause of any warning on its trajectory's energy.", "known_errors": ["Against 15 barriers of small molecules on Ru, Rh, Ir and NiAl, derived from measurements (three are those of functionals that match molecular beams, one of them RPBE), the mean absolute error was 0.41 eV (46% of the mean size) in rev-vdW-DF2, 0.50 (55%) in r²SCAN+rVV10, 0.35 (39%) in optB88-vdW and 0.16 (18%) in RPBE. On average rev-vdW-DF2 put the 7 from the gas 0.56 eV (77%) too low, the 5 splittings on the surface 0.29 eV (31%) too low and the 3 recombinations 0.28 eV (22%) too high. In rev-vdW-DF2, 29 differences between them of over 0.2 eV (0.87 on average) were 58% off, and 86% had the right sign. So rev-vdW-DF2 missed our pass mark (0.2 eV and 25%, with differences under 50% off and 85% right in sign). RPBE met it. Trends between faces are barely tested. No measured case had a halogen, a precursor or a large ligand, or was on Mo or a silicide.", "A random 162 steps were searched again on PET-MAD alone, about three times as hard and from another seed. In rev-vdW-DF2 its top was over 0.1 eV lower (about 14% of a typical barrier) in 24, and that much higher in 11. Only 10 of the lower ones were converged saddles that lead to the products, and those were at most 0.5 eV lower.", "As a test of the program alone, VASP made r²SCAN+rVV10 single points on the same structures for 1099 steps of smaller fragments without spin. Its barriers differed from our DFT code's by a mean 0.004 eV (0.6% of their mean size), and by at most 0.03."], "outcome": "The top is a saddle that was converged on DFT's forces, with a negative curvature along its mode. DFT relaxations from its two sides gave the structures before and after it. Those could stop at 0.05 eV/Å, so either may be a shelf and no true minimum.", "top_above_the_reactants_eV": {"rev-vdW-DF2": 0.95, "r²SCAN+rVV10": 0.96, "optB88-vdW": 0.96, "RPBE": 0.76, "range": "0.20 eV, 22% of their mean size (0.01 eV without RPBE)"}, "top_above_the_free_molecule_eV": {"rev-vdW-DF2": -1.12, "r²SCAN+rVV10": -1.21, "optB88-vdW": -1.07, "RPBE": -0.33, "range": "0.88 eV, 94% of their mean size (0.14 eV without RPBE)", "signs": "agree"}, "reaction_energy_eV": {"rev-vdW-DF2": 0.55, "r²SCAN+rVV10": 0.6, "optB88-vdW": 0.53, "RPBE": 0.64, "range": "0.11 eV, 19% of their mean size (0.07 eV without RPBE)", "signs": "agree"}, "rates": {"about": "By transition-state theory, at kT/h over the highest in free energy of the top and the two sides, with no tunnelling, diffusion or count of equivalent paths. Where two fragments meet, a constant is per site, and is to be multiplied by both coverages. The adsorbate's atoms vibrate harmonically on a rigid slab, with imaginary modes and those under 50 cm⁻¹ raised to that, which understates the entropy of what is loosely bound.", "°C": [200, 300, 400], "forward": {"rev-vdW-DF2_zero_point_change_to_the_top_eV": -0.18, "rev-vdW-DF2_prefactor_over_the_top_at_300_°C_per_s": "3.8e+13", "log10_rate_constant_per_s": {"rev-vdW-DF2": [5.2, 6.8, 7.9], "r²SCAN+rVV10": [5.2, 6.7, 7.9], "optB88-vdW": [5.2, 6.8, 7.9], "RPBE": [7.3, 8.5, 9.3], "range": [2.1, 1.8, 1.4], "range_without_RPBE": [0.0, 0.1, 0.0]}}, "backward": {"rev-vdW-DF2_zero_point_change_to_the_top_eV": -0.05, "rev-vdW-DF2_prefactor_over_the_top_at_300_°C_per_s": "3.1e+13", "log10_rate_constant_per_s": {"rev-vdW-DF2": [9.6, 10.4, 10.9], "r²SCAN+rVV10": [10.1, 10.8, 11.2], "optB88-vdW": [9.4, 10.2, 10.8], "RPBE": [12.6, 12.8, 13.0], "range": [3.2, 2.6, 2.2], "range_without_RPBE": [0.7, 0.6, 0.4]}}, "from_the_gas": {"about": "Of an ideal gas that is trapped at every collision, and then either leaves or takes this step, on 15 sites a nm².", "collisions_per_site_and_s_at_10_Pa": [13000.0, 12000.0, 11000.0], "log10_chance_per_collision": {"rev-vdW-DF2": [0.0, 0.0, 0.0], "r²SCAN+rVV10": [0.0, 0.0, 0.0], "optB88-vdW": [0.0, 0.0, 0.0], "RPBE": [-0.1, -0.3, -0.5], "range": [0.1, 0.3, 0.5], "range_without_RPBE": [0.0, 0.0, 0.0]}}}, "in_rev-vdW-DF2": {"apart": {"CH3CCH*": "C to 2 Al and 1 Ti (×2)", "CH3CC*": "C to 3 Al and 1 Ti; C to 2 Al and 1 Ti", "H*": "H to 2 Al and 1 Ti"}, "along_the_path": {"before": {"eV_against_the_top_on_the_structures_mesh": -0.46, "parting_C1–H2_Å": 1.14, "bonded": "C to 2 Al and 1 Ti; C to 2 Al"}, "top": {"eV_against_the_top_on_the_structures_mesh": 0.0, "parting_C1–H2_Å": 1.7, "bonded": "C to 2 Al and 1 Ti; H to 1 Ti; C to 2 Al"}, "after": {"eV_against_the_top_on_the_structures_mesh": -0.1, "parting_C1–H2_Å": 2.25, "bonded": "C to 2 Al and 1 Ti; H to 2 Al and 1 Ti; C to 2 Al"}}, "at_the_top": {"bonds_to_the_slab_Å": {"C1–Ti(s)": [1.99], "C1–Al(s)": [2.12, 2.12], "H2–Ti(s)": [1.88], "C3–Al(s)": [2.12, 2.12]}, "own_bonds_Å": {"C1–C3": 1.35, "C3–C4": 1.5, "C4–H5": 1.1, "C4–H6": 1.1, "C4–H7": 1.1}, "bader_charge_e": -2.37, "bader_charges_e": {"C1": -1.1, "H2": -0.56, "C3": -0.83, "C4": 0.06, "H5": 0.02, "H6": 0.02, "H7": 0.02}, "work_function_eV": {"clean": 4.3, "with_it": 3.98}, "d_band_centre_of_the_bonded_atoms_when_clean_eV": 1.23, "largest_move_of_a_slab_atom_Å": 0.25, "wavenumbers_cm-1": "797i 102 113 148 241 271 316 373 428 561 881 967 1027 1254 1345 1417 1432 1494 2913 2967 3013", "structure_Å": "C1 0.00 0.00 0.59; H2 -0.03 -1.70 0.52; C3 0.00 0.94 1.56; C4 0.00 0.99 3.05; H5 -0.89 0.48 3.46; H6 0.00 2.02 3.42; H7 0.89 0.48 3.46; Ti(s) 0.00 -0.90 -1.18; Al(s) 1.47 1.45 0.11; Al(s) -1.47 1.44 0.11"}}, "notes": ["No barrier was sought between the gas and its adsorbed state."], "run_times": ["a search for a fragment's poses with the learned potential PET-MAD (91 atoms): 392 s on 16 vCPUs (AMD EPYC).", "a search for a step's saddles with the learned potential PET-MAD (91 atoms): 470 s on 16 vCPUs (AMD EPYC).", "rev-vdW-DF2 search for a saddle and its ends in our DFT code, with the learned potential PET-MAD choosing the steps (91 atoms): 1,236 s on 16 vCPUs (Intel Xeon).", "rev-vdW-DF2 relaxation of a slab in our DFT code (84 atoms): 22 s on 16 vCPUs (AMD EPYC).", "rev-vdW-DF2 single point on a slab in our DFT code, with a search for lower electronic states, 3 runs (84 to 91 atoms): 16 to 228 s each on 16 vCPUs (AMD EPYC).", "r²SCAN+rVV10 single point on a slab in our DFT code, with a search for lower electronic states, 2 runs (84 to 91 atoms): 87 to 112 s each on 16 vCPUs (AMD EPYC, Intel Xeon).", "optB88-vdW single point on a slab in our DFT code, with a search for lower electronic states, 2 runs (84 to 91 atoms): 23 to 145 s each on 16 vCPUs (AMD EPYC, Intel Xeon).", "RPBE single point on a slab in our DFT code, with a search for lower electronic states, 2 runs (84 to 91 atoms): 21 to 40 s each on 16 vCPUs (AMD EPYC).", "searches for saddles and their ends with a learned potential, and not DFT (91 atoms): 13 s on one shared H100.", "rev-vdW-DF2 force constants of an adsorbate by finite differences in our DFT code, 2 runs (91 atoms): 484 to 834 s each on 16 vCPUs (Intel Xeon)."]}